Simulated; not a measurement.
{"material": "amorphous Sn₀.₉Ta₀.₁O₂.₀₅ on GaN", "family": "amorphous insulators on GaN and silicon carbide", "design": {"channel": "GaN", "host": "Sn", "guest": "Ta", "share": 0.1, "nitrogen": 0}, "what": "one periodic stack of amorphous Sn₀.₉Ta₀.₁O₂.₀₅ and GaN(0001), with two interfaces", "formula": "Ga120Sn34Ta4H18N120O87", "method": "Quenched from the melt with the learned potential PET-MAD, and partly relaxed in r²SCAN with the channel's inner planes held. The barriers use this stack's line-up, HSE06 edges for the channel, and dielectric-dependent PBE0 edges for the vibrating glass. The channel is two mirrored halves, whose backs are capped with hydrogen and face each other across a gap.", "check_against_measurements": {"summary": "Barriers for holes were compared with 18 photoemission values from three groups, mostly of simple oxides on GaN. A change of insulator within one group's values was 0.63 eV off, against 1.03 eV for predicting no change, but among the metal oxides alone it was hardly better than predicting no change. Barriers for electrons failed the same check (1.6 eV off, no better than no change), and oxynitrides, the interface's own dipole and the other properties are unchecked.", "properties": {"barrier for holes": {"bar": "missed, with an error in a change of 0.63 eV, where 0.5 was allowed and predicting no change gives 1.03", "least_change_taken_as_resolved": "0.65 eV"}}, "failed": {"barrier for electrons": "an error in a change of 1.63 eV, against a bar of 0.50 and 1.60 for predicting no change"}}, "known_limit": "Against 12 measured cases on GaN and SiC, ten of this method's conduction edges were within about 0.8 eV, as often high as low. MgO's was about 3 eV too low, and that of an oxide of Al and Ti 1.5 eV too high. So a change in the barrier for electrons between insulators was no better than predicting none.", "caveats": ["By our own rule, a cell is partly crystallised if its cations' strongest Bragg peak is over half a perfect crystal's. Glassy ones have 0.15 to 0.4 of it, and some lie between.", "The hybrid's gaps of these glasses can miss those of real films by about 2 eV either way. Silica's is 9.9 eV against a measured 8.9 (Afanas'ev and Stesmans, 2000), and MgO's barriers on GaN are 2.3 eV for holes and 0.1 for electrons, against a measured 1.2 and 2.8 (Supardan and colleagues, 2019)."], "quench_ps": 13.8, "partly_crystallised": false, "strongest_bragg_peak_of_the_cations": 0.239, "barriers_ev": {"electrons": -0.522, "holes": 0.779}, "r2scan_gap_at_one_k_point_ev": 1.621, "largest_force_left_ev_angstrom": 0.025, "structure_from_learned_potential": {"lattice_angstrom": [[9.567, 5.524, 0.0], [-9.567, 5.524, 0.0], [0.0, 0.0, 46.506]], "sites_fractional": [["Ga", 0.9998, 0.4986, 0.6032], ["Ga", 0.1729, 0.8403, 0.6064], ["Ga", 0.9992, 0.9992, 0.6031], ["Ga", 0.1721, 0.3388, 0.6018], ["Ga", 0.3331, 0.6693, 0.6023], ["Ga", 0.3327, 0.1688, 0.6028], ["Ga", 0.5012, 0.5028, 0.6039], ["Ga", 0.6706, 0.833, 0.6031], ["Ga", 0.5057, 0.0006, 0.6015], ["Ga", 0.6647, 0.3342, 0.6036], ["Ga", 0.8347, 0.6657, 0.6055], ["Ga", 0.8394, 0.167, 0.6005], ["N", 0.1651, 0.6703, 0.5905], ["N", 0.3378, 0.0036, 0.5898], ["N", 0.1654, 0.1675, 0.5894], ["N", 0.3378, 0.5053, 0.5888], ["N", 0.5025, 0.8317, 0.5887], ["N", 0.4992, 0.3349, 0.5896], ["N", 0.6693, 0.6646, 0.5898], ["N", 0.8354, 0.9989, 0.588], ["N", 0.6714, 0.1707, 0.5896], ["N", 0.8329, 0.4998, 0.5901], ["N", 0.0033, 0.832, 0.5907], ["N", 0.0039, 0.3358, 0.5883], ["Ga", 0.1661, 0.6677, 0.5481], ["Ga", 0.3332, 1.0, 0.5478], ["Ga", 0.166, 0.1664, 0.5475], ["Ga", 0.3345, 0.501, 0.5472], ["Ga", 0.5007, 0.8327, 0.5472], ["Ga", 0.4999, 0.3338, 0.5477], ["Ga", 0.6673, 0.6661, 0.548], ["Ga", 0.8336, 0.9992, 0.5469], ["Ga", 0.6672, 0.1677, 0.5474], ["Ga", 0.8332, 0.5005, 0.5481], ["Ga", 0.0004, 0.8323, 0.5485], ["Ga", 0.0007, 0.3341, 0.5469], ["N", 0.0, 0.5, 0.5337], ["N", 0.1667, 0.8333, 0.5337], ["N", 0.0, 0.0, 0.5337], ["N", 0.1667, 0.3333, 0.5337], ["N", 0.3333, 0.6667, 0.5337], ["N", 0.3333, 0.1667, 0.5337], ["N", 0.5, 0.5, 0.5337], ["N", 0.6667, 0.8333, 0.5337], ["N", 0.5, 0.0, 0.5337], ["N", 0.6667, 0.3333, 0.5337], ["N", 0.8333, 0.6667, 0.5337], ["N", 0.8333, 0.1667, 0.5337], ["Ga", 0.0, 0.5, 0.4916], ["Ga", 0.1667, 0.8333, 0.4916], ["Ga", 0.0, 0.0, 0.4916], ["Ga", 0.1667, 0.3333, 0.4916], ["Ga", 0.3333, 0.6667, 0.4916], ["Ga", 0.3333, 0.1667, 0.4916], ["Ga", 0.5, 0.5, 0.4916], ["Ga", 0.6667, 0.8333, 0.4916], ["Ga", 0.5, 0.0, 0.4916], ["Ga", 0.6667, 0.3333, 0.4916], ["Ga", 0.8333, 0.6667, 0.4916], ["Ga", 0.8333, 0.1667, 0.4916], ["N", 0.1667, 0.6667, 0.4779], ["N", 0.3333, 1.0, 0.4779], ["N", 0.1667, 0.1667, 0.4779], ["N", 0.3333, 0.5, 0.4779], ["N", 0.5, 0.8333, 0.4779], ["N", 0.5, 0.3333, 0.4779], ["N", 0.6667, 0.6667, 0.4779], ["N", 0.8333, 1.0, 0.4779], ["N", 0.6667, 0.1667, 0.4779], ["N", 0.8333, 0.5, 0.4779], ["N", 0.0, 0.8333, 0.4779], ["N", 1.0, 0.3333, 0.4779], ["Ga", 0.1667, 0.6667, 0.4358], ["Ga", 0.3333, 1.0, 0.4358], ["Ga", 0.1667, 0.1667, 0.4358], ["Ga", 0.3333, 0.5, 0.4358], ["Ga", 0.5, 0.8333, 0.4358], ["Ga", 0.5, 0.3333, 0.4358], ["Ga", 0.6667, 0.6667, 0.4358], ["Ga", 0.8333, 1.0, 0.4358], ["Ga", 0.6667, 0.1667, 0.4358], ["Ga", 0.8333, 0.5, 0.4358], ["Ga", 0.0, 0.8333, 0.4358], ["Ga", 1.0, 0.3333, 0.4358], ["N", 0.0, 0.5, 0.422], ["N", 0.1667, 0.8333, 0.422], ["N", 0.0, 0.0, 0.422], ["N", 0.1667, 0.3333, 0.422], ["N", 0.3333, 0.6667, 0.422], ["N", 0.3333, 0.1667, 0.422], ["N", 0.5, 0.5, 0.422], ["N", 0.6667, 0.8333, 0.422], ["N", 0.5, 0.0, 0.422], ["N", 0.6667, 0.3333, 0.422], ["N", 0.8333, 0.6667, 0.422], ["N", 0.8333, 0.1667, 0.422], ["Ga", 0.0, 0.5, 0.3799], ["Ga", 0.1667, 0.8333, 0.3799], ["Ga", 0.0, 0.0, 0.3799], ["Ga", 0.1667, 0.3333, 0.3799], ["Ga", 0.3333, 0.6667, 0.3799], ["Ga", 0.3333, 0.1667, 0.3799], ["Ga", 0.5, 0.5, 0.3799], ["Ga", 0.6667, 0.8333, 0.3799], ["Ga", 0.5, 0.0, 0.3799], ["Ga", 0.6667, 0.3333, 0.3799], ["Ga", 0.8333, 0.6667, 0.3799], ["Ga", 0.8333, 0.1667, 0.3799], ["N", 0.1667, 0.6667, 0.3662], ["N", 0.3333, 1.0, 0.3662], ["N", 0.1667, 0.1667, 0.3662], ["N", 0.3333, 0.5, 0.3662], ["N", 0.5, 0.8333, 0.3662], ["N", 0.5, 0.3333, 0.3662], ["N", 0.6667, 0.6667, 0.3662], ["N", 0.8333, 1.0, 0.3662], ["N", 0.6667, 0.1667, 0.3662], ["N", 0.8333, 0.5, 0.3662], ["N", 0.0, 0.8333, 0.3662], ["N", 1.0, 0.3333, 0.3662], ["H", 0.3333, 1.0, 0.3442], ["H", 0.1667, 0.1667, 0.3442], ["H", 0.3333, 0.5, 0.3442], ["H", 0.5, 0.8333, 0.3442], ["H", 0.6667, 0.6667, 0.3442], ["H", 0.6667, 0.1667, 0.3442], ["H", 0.8333, 0.5, 0.3442], ["H", 0.0, 0.8333, 0.3442], ["H", 1.0, 0.3333, 0.3442], ["Ga", 0.9975, 0.4986, 0.9992], ["Ga", 0.1621, 0.8321, 0.9998], ["Ga", 0.9971, 0.9997, 0.0003], ["Ga", 0.1661, 0.3326, 0.0018], ["Ga", 0.3289, 0.6662, 0.0], ["Ga", 0.3345, 0.1666, 0.9996], ["Ga", 0.498, 0.5023, 0.0007], ["Ga", 0.6649, 0.8336, 0.9996], ["Ga", 0.4983, 0.0001, 0.9993], ["Ga", 0.6684, 0.3389, 0.0018], ["Ga", 0.8328, 0.6692, 0.9995], ["Ga", 0.834, 0.1684, 0.9991], ["N", 0.1616, 0.6662, 0.0138], ["N", 0.3315, 0.9988, 0.0134], ["N", 0.1667, 0.1646, 0.0137], ["N", 0.3313, 0.5004, 0.0146], ["N", 0.4984, 0.8345, 0.0131], ["N", 0.4974, 0.3348, 0.0142], ["N", 0.6656, 0.6681, 0.014], ["N", 0.8309, 0.0014, 0.0135], ["N", 0.6674, 0.1682, 0.0132], ["N", 0.8332, 0.5045, 0.0142], ["N", 0.997, 0.8348, 0.0144], ["N", 0.9988, 0.332, 0.014], ["Ga", 0.1657, 0.6665, 0.0555], ["Ga", 0.3329, 0.9996, 0.0554], ["Ga", 0.1669, 0.166, 0.0557], ["Ga", 0.3334, 0.5004, 0.056], ["Ga", 0.4999, 0.8335, 0.0553], ["Ga", 0.4992, 0.3335, 0.0559], ["Ga", 0.667, 0.667, 0.0556], ["Ga", 0.8331, 0.0003, 0.0555], ["Ga", 0.6671, 0.1665, 0.0554], ["Ga", 0.8339, 0.5013, 0.0558], ["Ga", 0.9995, 0.8333, 0.0558], ["Ga", 0.9995, 0.3332, 0.0557], ["N", 0.0, 0.5, 0.0696], ["N", 0.1667, 0.8333, 0.0696], ["N", 0.0, 0.0, 0.0696], ["N", 0.1667, 0.3333, 0.0696], ["N", 0.3333, 0.6667, 0.0696], ["N", 0.3333, 0.1667, 0.0696], ["N", 0.5, 0.5, 0.0696], ["N", 0.6667, 0.8333, 0.0696], ["N", 0.5, 0.0, 0.0696], ["N", 0.6667, 0.3333, 0.0696], ["N", 0.8333, 0.6667, 0.0696], ["N", 0.8333, 0.1667, 0.0696], ["Ga", 0.0, 0.5, 0.1117], ["Ga", 0.1667, 0.8333, 0.1117], ["Ga", 0.0, 0.0, 0.1117], ["Ga", 0.1667, 0.3333, 0.1117], ["Ga", 0.3333, 0.6667, 0.1117], ["Ga", 0.3333, 0.1667, 0.1117], ["Ga", 0.5, 0.5, 0.1117], ["Ga", 0.6667, 0.8333, 0.1117], ["Ga", 0.5, 0.0, 0.1117], ["Ga", 0.6667, 0.3333, 0.1117], ["Ga", 0.8333, 0.6667, 0.1117], ["Ga", 0.8333, 0.1667, 0.1117], ["N", 0.1667, 0.6667, 0.1255], ["N", 0.3333, 1.0, 0.1255], ["N", 0.1667, 0.1667, 0.1255], ["N", 0.3333, 0.5, 0.1255], ["N", 0.5, 0.8333, 0.1255], ["N", 0.5, 0.3333, 0.1255], ["N", 0.6667, 0.6667, 0.1255], ["N", 0.8333, 1.0, 0.1255], ["N", 0.6667, 0.1667, 0.1255], ["N", 0.8333, 0.5, 0.1255], ["N", 0.0, 0.8333, 0.1255], ["N", 1.0, 0.3333, 0.1255], ["Ga", 0.1667, 0.6667, 0.1675], ["Ga", 0.3333, 1.0, 0.1675], ["Ga", 0.1667, 0.1667, 0.1675], ["Ga", 0.3333, 0.5, 0.1675], ["Ga", 0.5, 0.8333, 0.1675], ["Ga", 0.5, 0.3333, 0.1675], ["Ga", 0.6667, 0.6667, 0.1675], ["Ga", 0.8333, 1.0, 0.1675], ["Ga", 0.6667, 0.1667, 0.1675], ["Ga", 0.8333, 0.5, 0.1675], ["Ga", 0.0, 0.8333, 0.1675], ["Ga", 1.0, 0.3333, 0.1675], ["N", 0.0, 0.5, 0.1813], ["N", 0.1667, 0.8333, 0.1813], ["N", 0.0, 0.0, 0.1813], ["N", 0.1667, 0.3333, 0.1813], ["N", 0.3333, 0.6667, 0.1813], ["N", 0.3333, 0.1667, 0.1813], ["N", 0.5, 0.5, 0.1813], ["N", 0.6667, 0.8333, 0.1813], ["N", 0.5, 0.0, 0.1813], ["N", 0.6667, 0.3333, 0.1813], ["N", 0.8333, 0.6667, 0.1813], ["N", 0.8333, 0.1667, 0.1813], ["Ga", 0.0, 0.5, 0.2234], ["Ga", 0.1667, 0.8333, 0.2234], ["Ga", 0.0, 0.0, 0.2234], ["Ga", 0.1667, 0.3333, 0.2234], ["Ga", 0.3333, 0.6667, 0.2234], ["Ga", 0.3333, 0.1667, 0.2234], ["Ga", 0.5, 0.5, 0.2234], ["Ga", 0.6667, 0.8333, 0.2234], ["Ga", 0.5, 0.0, 0.2234], ["Ga", 0.6667, 0.3333, 0.2234], ["Ga", 0.8333, 0.6667, 0.2234], ["Ga", 0.8333, 0.1667, 0.2234], ["N", 0.1667, 0.6667, 0.2371], ["N", 0.3333, 1.0, 0.2371], ["N", 0.1667, 0.1667, 0.2371], ["N", 0.3333, 0.5, 0.2371], ["N", 0.5, 0.8333, 0.2371], ["N", 0.5, 0.3333, 0.2371], ["N", 0.6667, 0.6667, 0.2371], ["N", 0.8333, 1.0, 0.2371], ["N", 0.6667, 0.1667, 0.2371], ["N", 0.8333, 0.5, 0.2371], ["N", 0.0, 0.8333, 0.2371], ["N", 1.0, 0.3333, 0.2371], ["H", 0.3333, 1.0, 0.2591], ["H", 0.1667, 0.1667, 0.2591], ["H", 0.3333, 0.5, 0.2591], ["H", 0.5, 0.8333, 0.2591], ["H", 0.6667, 0.6667, 0.2591], ["H", 0.6667, 0.1667, 0.2591], ["H", 0.8333, 0.5, 0.2591], ["H", 0.0, 0.8333, 0.2591], ["H", 1.0, 0.3333, 0.2591], ["O", 0.4238, 0.6831, 0.7882], ["O", 0.8894, 0.462, 0.7454], ["O", 0.1251, 0.0025, 0.9147], ["O", 0.8221, 0.2447, 0.7862], ["O", 0.0098, 0.8781, 0.6921], ["Ta", 0.0033, 0.8308, 0.9339], ["O", 0.7196, 0.3946, 0.8058], ["Sn", 0.8072, 0.9946, 0.9316], ["O", 0.688, 0.7058, 0.6965], ["O", 0.5881, 0.4096, 0.754], ["O", 0.2854, 0.6973, 0.8768], ["O", 0.7947, 0.8267, 0.8082], ["Sn", 0.3212, 0.9824, 0.8396], ["Sn", 0.4494, 0.3669, 0.8866], ["O", 0.5704, 0.7909, 0.8491], ["O", 0.4842, 0.658, 0.9124], ["O", 0.4849, 0.4764, 0.8519], ["Sn", 0.1039, 0.5295, 0.8778], ["O", 0.0636, 0.3561, 0.8547], ["O", 0.8225, 0.2792, 0.6824], ["O", 0.162, 0.6786, 0.7521], ["O", 0.2582, 0.8694, 0.7043], ["Sn", 0.1755, 0.2979, 0.7206], ["O", 0.6628, 0.3868, 0.8643], ["O", 0.3763, 0.4063, 0.695], ["O", 0.3736, 0.314, 0.7943], ["O", 0.8625, 0.1518, 0.6398], ["O", 0.4946, 0.5336, 0.9615], ["O", 0.1255, 0.8311, 0.9615], ["O", 0.9079, 0.4316, 0.898], ["Sn", 0.4159, 0.4966, 0.7739], ["Sn", 0.8243, 0.5555, 0.8827], ["Sn", 0.0588, 0.7559, 0.7228], ["O", 0.8575, 0.6891, 0.7419], ["Sn", 0.2216, 0.0969, 0.7756], ["O", 0.0018, 0.0571, 0.7805], ["O", 0.4345, 0.7227, 0.6898], ["Sn", 0.3416, 0.8096, 0.7746], ["O", 0.8294, 0.8342, 0.9165], ["O", 0.6461, 0.339, 0.6436], ["Sn", 0.6686, 0.5611, 0.7256], ["O", 0.4778, 0.8768, 0.7413], ["Sn", 0.697, 0.0761, 0.6681], ["O", 0.1736, 0.3278, 0.962], ["Sn", 0.0551, 0.4585, 0.7598], ["O", 0.7744, 0.2029, 0.8494], ["Sn", 0.8297, 0.4788, 0.6683], ["O", 0.2205, 0.8856, 0.6459], ["O", 0.3219, 0.3566, 0.9183], ["Ta", 0.6069, 0.7819, 0.8111], ["Sn", 0.6561, 0.667, 0.9357], ["O", 0.9658, 0.5463, 0.8508], ["Sn", 0.171, 0.0398, 0.6711], ["O", 0.2584, 0.219, 0.8695], ["Sn", 0.7127, 0.3303, 0.7642], ["O", 0.9977, 0.0122, 0.9599], ["O", 0.2687, 0.214, 0.7415], ["Sn", 0.8333, 0.8321, 0.6677], ["O", 0.1371, 0.4564, 0.9157], ["O", 0.6387, 0.3373, 0.9627], ["O", 0.5367, 0.623, 0.7409], ["O", 0.5287, 0.9838, 0.6401], ["Sn", 0.89, 0.3685, 0.8253], ["O", 0.6746, 0.84, 0.9597], ["O", 0.9821, 0.6052, 0.6939], ["O", 0.6598, 0.9548, 0.7938], ["Sn", 0.177, 0.1721, 0.938], ["Sn", 0.3585, 0.8434, 0.6686], ["O", 0.155, 0.4452, 0.694], ["Sn", 0.8402, 0.0879, 0.7699], ["O", 0.9864, 0.1681, 0.9116], ["O", 0.9463, 0.4602, 0.9623], ["O", 0.3026, 0.6555, 0.9618], ["O", 0.0899, 0.9163, 0.7495], ["O", 0.4788, 0.492, 0.6439], ["Sn", 0.6171, 0.1841, 0.8726], ["O", 0.9892, 0.7799, 0.8022], ["O", 0.0611, 0.4738, 0.8016], ["Sn", 0.4762, 0.3289, 0.6692], ["O", 0.8389, 0.1594, 0.9579], ["Sn", 0.4361, 0.0437, 0.7249], ["O", 0.4974, 0.0276, 0.96], ["O", 0.83, 0.6947, 0.9601], ["O", 0.9644, 0.0159, 0.8494], ["O", 0.8336, 0.6549, 0.6458], ["Ta", 0.9828, 0.8569, 0.838], ["Sn", 0.9052, 0.843, 0.7712], ["O", 0.0908, 0.1759, 0.6852], ["O", 0.4617, 0.98, 0.871], ["O", 0.8383, 0.7085, 0.8578], ["O", 0.1974, 0.0321, 0.8153], ["O", 0.6868, 0.2126, 0.9158], ["Sn", 0.931, 0.3353, 0.9317], ["O", 0.9884, 0.2543, 0.7422], ["Sn", 0.6002, 0.8141, 0.7195], ["O", 0.5781, 0.5812, 0.8011], ["Ta", 0.5318, 0.1867, 0.9399], ["O", 0.318, 0.1872, 0.6422], ["O", 0.2418, 0.4558, 0.7519], ["O", 0.6947, 0.8376, 0.6414], ["Sn", 0.3172, 0.518, 0.9387], ["O", 0.9811, 0.6958, 0.908], ["O", 0.6573, 0.4338, 0.6932], ["O", 0.481, 0.182, 0.8383], ["Sn", 0.3417, 0.5335, 0.6686], ["O", 0.6612, 0.9635, 0.9032], ["O", 0.5228, 0.0018, 0.6913], ["Sn", 0.5447, 0.388, 0.8226], ["O", 0.7533, 0.9632, 0.6919], ["O", 0.3485, 0.8536, 0.815], ["Sn", 0.0723, 0.1917, 0.8695], ["O", 0.1358, 0.8693, 0.8583], ["O", 0.6295, 0.1716, 0.7381], ["Sn", 0.0103, 0.3127, 0.6655], ["O", 0.3157, 0.6722, 0.6422], ["O", 0.0048, 0.9779, 0.6424], ["O", 0.4601, 0.2022, 0.9024], ["O", 0.3515, 0.0099, 0.7644], ["O", 0.9688, 0.4591, 0.6421], ["O", 0.7738, 0.9044, 0.7477], ["O", 0.3426, 0.171, 0.9589], ["Sn", 0.4878, 0.8129, 0.8853], ["O", 0.1815, 0.3791, 0.6405], ["O", 0.3697, 0.1412, 0.6928], ["O", 0.6484, 0.5207, 0.9083]]}, "structure_after_r2scan": {"lattice_angstrom": [[9.567, 5.524, 0.0], [-9.567, 5.524, 0.0], [0.0, 0.0, 46.506]], "sites_fractional": [["Ga", 0.9999, 0.497, 0.6032], ["Ga", 0.1732, 0.8391, 0.6063], ["Ga", 0.9994, 0.9978, 0.6029], ["Ga", 0.1722, 0.3374, 0.6019], ["Ga", 0.3333, 0.6678, 0.6023], ["Ga", 0.3328, 0.1677, 0.6025], ["Ga", 0.5016, 0.5014, 0.6039], ["Ga", 0.6707, 0.8316, 0.6032], ["Ga", 0.5058, 0.9992, 0.6015], ["Ga", 0.6645, 0.3324, 0.6033], ["Ga", 0.8351, 0.6641, 0.6053], ["Ga", 0.8397, 0.1655, 0.6006], ["N", 0.1654, 0.6689, 0.5907], ["N", 0.3381, 0.0025, 0.5898], ["N", 0.1656, 0.1664, 0.5894], ["N", 0.338, 0.504, 0.589], ["N", 0.5025, 0.8304, 0.5888], ["N", 0.4994, 0.3338, 0.5896], ["N", 0.6698, 0.6635, 0.5899], ["N", 0.8355, 0.9975, 0.5881], ["N", 0.6717, 0.1692, 0.5896], ["N", 0.8331, 0.4982, 0.5901], ["N", 0.0037, 0.8308, 0.5907], ["N", 0.0042, 0.3346, 0.5884], ["Ga", 0.1662, 0.6676, 0.5481], ["Ga", 0.3332, 0.9998, 0.5477], ["Ga", 0.166, 0.1664, 0.5474], ["Ga", 0.3346, 0.5009, 0.5472], ["Ga", 0.5007, 0.8325, 0.5472], ["Ga", 0.4999, 0.3338, 0.5476], ["Ga", 0.6673, 0.6661, 0.548], ["Ga", 0.8336, 0.999, 0.5469], ["Ga", 0.6673, 0.1675, 0.5473], ["Ga", 0.8333, 0.5004, 0.548], ["Ga", 0.0005, 0.8322, 0.5484], ["Ga", 0.0008, 0.334, 0.5469], ["N", 0.0, 0.5, 0.5337], ["N", 0.1667, 0.8333, 0.5337], ["N", 0.0, 0.0, 0.5337], ["N", 0.1667, 0.3333, 0.5337], ["N", 0.3333, 0.6667, 0.5337], ["N", 0.3333, 0.1667, 0.5337], ["N", 0.5, 0.5, 0.5337], ["N", 0.6667, 0.8333, 0.5337], ["N", 0.5, 0.0, 0.5337], ["N", 0.6667, 0.3333, 0.5337], ["N", 0.8333, 0.6667, 0.5337], ["N", 0.8333, 0.1667, 0.5337], ["Ga", 0.0, 0.5, 0.4916], ["Ga", 0.1667, 0.8333, 0.4916], ["Ga", 0.0, 0.0, 0.4916], ["Ga", 0.1667, 0.3333, 0.4916], ["Ga", 0.3333, 0.6667, 0.4916], ["Ga", 0.3333, 0.1667, 0.4916], ["Ga", 0.5, 0.5, 0.4916], ["Ga", 0.6667, 0.8333, 0.4916], ["Ga", 0.5, 0.0, 0.4916], ["Ga", 0.6667, 0.3333, 0.4916], ["Ga", 0.8333, 0.6667, 0.4916], ["Ga", 0.8333, 0.1667, 0.4916], ["N", 0.1667, 0.6667, 0.4779], ["N", 0.3333, 1.0, 0.4779], ["N", 0.1667, 0.1667, 0.4779], ["N", 0.3333, 0.5, 0.4779], ["N", 0.5, 0.8333, 0.4779], ["N", 0.5, 0.3333, 0.4779], ["N", 0.6667, 0.6667, 0.4779], ["N", 0.8333, 1.0, 0.4779], ["N", 0.6667, 0.1667, 0.4779], ["N", 0.8333, 0.5, 0.4779], ["N", 0.0, 0.8333, 0.4779], ["N", 1.0, 0.3333, 0.4779], ["Ga", 0.1667, 0.6667, 0.4358], ["Ga", 0.3333, 1.0, 0.4358], ["Ga", 0.1667, 0.1667, 0.4358], ["Ga", 0.3333, 0.5, 0.4358], ["Ga", 0.5, 0.8333, 0.4358], ["Ga", 0.5, 0.3333, 0.4358], ["Ga", 0.6667, 0.6667, 0.4358], ["Ga", 0.8333, 1.0, 0.4358], ["Ga", 0.6667, 0.1667, 0.4358], ["Ga", 0.8333, 0.5, 0.4358], ["Ga", 0.0, 0.8333, 0.4358], ["Ga", 1.0, 0.3333, 0.4358], ["N", 0.0, 0.5, 0.422], ["N", 0.1667, 0.8333, 0.422], ["N", 0.0, 0.0, 0.422], ["N", 0.1667, 0.3333, 0.422], ["N", 0.3333, 0.6667, 0.422], ["N", 0.3333, 0.1667, 0.422], ["N", 0.5, 0.5, 0.422], ["N", 0.6667, 0.8333, 0.422], ["N", 0.5, 0.0, 0.422], ["N", 0.6667, 0.3333, 0.422], ["N", 0.8333, 0.6667, 0.422], ["N", 0.8333, 0.1667, 0.422], ["Ga", 0.0, 0.5, 0.3799], ["Ga", 0.1667, 0.8333, 0.3799], ["Ga", 0.0, 0.0, 0.3799], ["Ga", 0.1667, 0.3333, 0.3799], ["Ga", 0.3333, 0.6667, 0.3799], ["Ga", 0.3333, 0.1667, 0.3799], ["Ga", 0.5, 0.5, 0.3799], ["Ga", 0.6667, 0.8333, 0.3799], ["Ga", 0.5, 0.0, 0.3799], ["Ga", 0.6667, 0.3333, 0.3799], ["Ga", 0.8333, 0.6667, 0.3799], ["Ga", 0.8333, 0.1667, 0.3799], ["N", 0.1667, 0.6667, 0.3662], ["N", 0.3333, 1.0, 0.3662], ["N", 0.1667, 0.1667, 0.3662], ["N", 0.3333, 0.5, 0.3662], ["N", 0.5, 0.8333, 0.3662], ["N", 0.5, 0.3333, 0.3662], ["N", 0.6667, 0.6667, 0.3662], ["N", 0.8333, 1.0, 0.3662], ["N", 0.6667, 0.1667, 0.3662], ["N", 0.8333, 0.5, 0.3662], ["N", 0.0, 0.8333, 0.3662], ["N", 1.0, 0.3333, 0.3662], ["H", 0.3333, 1.0, 0.3442], ["H", 0.1667, 0.1667, 0.3442], ["H", 0.3333, 0.5, 0.3442], ["H", 0.5, 0.8333, 0.3442], ["H", 0.6667, 0.6667, 0.3442], ["H", 0.6667, 0.1667, 0.3442], ["H", 0.8333, 0.5, 0.3442], ["H", 0.0, 0.8333, 0.3442], ["H", 1.0, 0.3333, 0.3442], ["Ga", 0.9975, 0.4974, 0.9992], ["Ga", 0.1616, 0.8317, 0.9997], ["Ga", 0.9967, 0.9992, 0.0004], ["Ga", 0.1656, 0.3319, 0.0019], ["Ga", 0.3285, 0.6656, 0.9998], ["Ga", 0.3347, 0.166, 0.0001], ["Ga", 0.4982, 0.5021, 0.001], ["Ga", 0.6644, 0.8328, 0.9997], ["Ga", 0.4983, 0.9997, 0.9997], ["Ga", 0.6677, 0.3374, 0.0017], ["Ga", 0.8327, 0.6689, 0.9997], ["Ga", 0.8333, 0.1674, 0.9993], ["N", 0.1617, 0.6658, 0.0136], ["N", 0.3311, 0.9979, 0.0135], ["N", 0.1667, 0.1642, 0.0137], ["N", 0.331, 0.4998, 0.0146], ["N", 0.4981, 0.8336, 0.0131], ["N", 0.4978, 0.3346, 0.0142], ["N", 0.6658, 0.6678, 0.014], ["N", 0.8306, 0.0006, 0.0135], ["N", 0.6672, 0.1677, 0.0134], ["N", 0.8332, 0.5035, 0.0139], ["N", 0.9969, 0.8344, 0.0144], ["N", 0.9984, 0.3309, 0.0141], ["Ga", 0.1657, 0.6665, 0.0554], ["Ga", 0.3328, 0.9994, 0.0555], ["Ga", 0.1668, 0.1661, 0.0558], ["Ga", 0.3332, 0.5003, 0.0561], ["Ga", 0.4997, 0.8333, 0.0553], ["Ga", 0.4994, 0.3336, 0.0559], ["Ga", 0.6671, 0.6671, 0.0557], ["Ga", 0.833, 0.0002, 0.0555], ["Ga", 0.667, 0.1666, 0.0555], ["Ga", 0.8339, 0.5012, 0.0557], ["Ga", 0.9995, 0.8333, 0.0558], ["Ga", 0.9995, 0.3331, 0.0558], ["N", 0.0, 0.5, 0.0696], ["N", 0.1667, 0.8333, 0.0696], ["N", 0.0, 0.0, 0.0696], ["N", 0.1667, 0.3333, 0.0696], ["N", 0.3333, 0.6667, 0.0696], ["N", 0.3333, 0.1667, 0.0696], ["N", 0.5, 0.5, 0.0696], ["N", 0.6667, 0.8333, 0.0696], ["N", 0.5, 0.0, 0.0696], ["N", 0.6667, 0.3333, 0.0696], ["N", 0.8333, 0.6667, 0.0696], ["N", 0.8333, 0.1667, 0.0696], ["Ga", 0.0, 0.5, 0.1117], ["Ga", 0.1667, 0.8333, 0.1117], ["Ga", 0.0, 0.0, 0.1117], ["Ga", 0.1667, 0.3333, 0.1117], ["Ga", 0.3333, 0.6667, 0.1117], ["Ga", 0.3333, 0.1667, 0.1117], ["Ga", 0.5, 0.5, 0.1117], ["Ga", 0.6667, 0.8333, 0.1117], ["Ga", 0.5, 0.0, 0.1117], ["Ga", 0.6667, 0.3333, 0.1117], ["Ga", 0.8333, 0.6667, 0.1117], ["Ga", 0.8333, 0.1667, 0.1117], ["N", 0.1667, 0.6667, 0.1255], ["N", 0.3333, 1.0, 0.1255], ["N", 0.1667, 0.1667, 0.1255], ["N", 0.3333, 0.5, 0.1255], ["N", 0.5, 0.8333, 0.1255], ["N", 0.5, 0.3333, 0.1255], ["N", 0.6667, 0.6667, 0.1255], ["N", 0.8333, 1.0, 0.1255], ["N", 0.6667, 0.1667, 0.1255], ["N", 0.8333, 0.5, 0.1255], ["N", 0.0, 0.8333, 0.1255], ["N", 1.0, 0.3333, 0.1255], ["Ga", 0.1667, 0.6667, 0.1675], ["Ga", 0.3333, 1.0, 0.1675], ["Ga", 0.1667, 0.1667, 0.1675], ["Ga", 0.3333, 0.5, 0.1675], ["Ga", 0.5, 0.8333, 0.1675], ["Ga", 0.5, 0.3333, 0.1675], ["Ga", 0.6667, 0.6667, 0.1675], ["Ga", 0.8333, 1.0, 0.1675], ["Ga", 0.6667, 0.1667, 0.1675], ["Ga", 0.8333, 0.5, 0.1675], ["Ga", 0.0, 0.8333, 0.1675], ["Ga", 1.0, 0.3333, 0.1675], ["N", 0.0, 0.5, 0.1813], ["N", 0.1667, 0.8333, 0.1813], ["N", 0.0, 0.0, 0.1813], ["N", 0.1667, 0.3333, 0.1813], ["N", 0.3333, 0.6667, 0.1813], ["N", 0.3333, 0.1667, 0.1813], ["N", 0.5, 0.5, 0.1813], ["N", 0.6667, 0.8333, 0.1813], ["N", 0.5, 0.0, 0.1813], ["N", 0.6667, 0.3333, 0.1813], ["N", 0.8333, 0.6667, 0.1813], ["N", 0.8333, 0.1667, 0.1813], ["Ga", 0.0, 0.5, 0.2234], ["Ga", 0.1667, 0.8333, 0.2234], ["Ga", 0.0, 0.0, 0.2234], ["Ga", 0.1667, 0.3333, 0.2234], ["Ga", 0.3333, 0.6667, 0.2234], ["Ga", 0.3333, 0.1667, 0.2234], ["Ga", 0.5, 0.5, 0.2234], ["Ga", 0.6667, 0.8333, 0.2234], ["Ga", 0.5, 0.0, 0.2234], ["Ga", 0.6667, 0.3333, 0.2234], ["Ga", 0.8333, 0.6667, 0.2234], ["Ga", 0.8333, 0.1667, 0.2234], ["N", 0.1667, 0.6667, 0.2371], ["N", 0.3333, 1.0, 0.2371], ["N", 0.1667, 0.1667, 0.2371], ["N", 0.3333, 0.5, 0.2371], ["N", 0.5, 0.8333, 0.2371], ["N", 0.5, 0.3333, 0.2371], ["N", 0.6667, 0.6667, 0.2371], ["N", 0.8333, 1.0, 0.2371], ["N", 0.6667, 0.1667, 0.2371], ["N", 0.8333, 0.5, 0.2371], ["N", 0.0, 0.8333, 0.2371], ["N", 1.0, 0.3333, 0.2371], ["H", 0.3333, 1.0, 0.2591], ["H", 0.1667, 0.1667, 0.2591], ["H", 0.3333, 0.5, 0.2591], ["H", 0.5, 0.8333, 0.2591], ["H", 0.6667, 0.6667, 0.2591], ["H", 0.6667, 0.1667, 0.2591], ["H", 0.8333, 0.5, 0.2591], ["H", 0.0, 0.8333, 0.2591], ["H", 1.0, 0.3333, 0.2591], ["O", 0.4243, 0.6752, 0.788], ["O", 0.8917, 0.4555, 0.7461], ["O", 0.1226, 0.0006, 0.9145], ["O", 0.8162, 0.2323, 0.7862], ["O", 0.0118, 0.874, 0.692], ["Ta", 0.002, 0.8275, 0.9337], ["O", 0.7171, 0.3849, 0.8058], ["Sn", 0.8019, 0.9911, 0.9316], ["O", 0.6906, 0.702, 0.6963], ["O", 0.5902, 0.4073, 0.754], ["O", 0.2846, 0.6874, 0.8758], ["O", 0.7945, 0.8166, 0.8081], ["Sn", 0.3192, 0.973, 0.8393], ["Sn", 0.446, 0.3577, 0.8868], ["O", 0.5715, 0.7823, 0.8489], ["O", 0.484, 0.6528, 0.912], ["O", 0.4813, 0.4658, 0.852], ["Sn", 0.1024, 0.5212, 0.877], ["O", 0.0579, 0.3452, 0.8544], ["O", 0.8222, 0.2749, 0.6827], ["O", 0.1635, 0.6724, 0.7522], ["O", 0.2592, 0.8612, 0.7044], ["Sn", 0.177, 0.2916, 0.7205], ["O", 0.6619, 0.378, 0.8644], ["O", 0.3771, 0.4012, 0.6951], ["O", 0.374, 0.3062, 0.794], ["O", 0.864, 0.15, 0.6399], ["O", 0.4958, 0.5313, 0.9616], ["O", 0.1247, 0.8297, 0.9614], ["O", 0.9098, 0.4267, 0.8987], ["Sn", 0.42, 0.4896, 0.7734], ["Sn", 0.8224, 0.5457, 0.8831], ["Sn", 0.0597, 0.7504, 0.7226], ["O", 0.8586, 0.6823, 0.7418], ["Sn", 0.2214, 0.0897, 0.7756], ["O", 0.0025, 0.05, 0.7811], ["O", 0.4355, 0.7172, 0.6901], ["Sn", 0.3449, 0.8038, 0.7742], ["O", 0.8285, 0.8329, 0.9166], ["O", 0.6457, 0.3353, 0.6434], ["Sn", 0.6707, 0.5568, 0.7252], ["O", 0.4817, 0.8734, 0.7412], ["Sn", 0.6983, 0.0716, 0.668], ["O", 0.1712, 0.3244, 0.9618], ["Sn", 0.0589, 0.4531, 0.7595], ["O", 0.7698, 0.193, 0.8492], ["Sn", 0.829, 0.4748, 0.668], ["O", 0.2215, 0.8832, 0.6461], ["O", 0.3257, 0.3512, 0.9194], ["Ta", 0.6068, 0.7738, 0.811], ["Sn", 0.6562, 0.6632, 0.9354], ["O", 0.9628, 0.5355, 0.8503], ["Sn", 0.1715, 0.0353, 0.6706], ["O", 0.2528, 0.2153, 0.8701], ["Sn", 0.7132, 0.3247, 0.7642], ["O", 0.9982, 0.0105, 0.96], ["O", 0.2683, 0.2055, 0.7412], ["Sn", 0.8346, 0.8288, 0.6675], ["O", 0.1421, 0.4515, 0.9147], ["O", 0.6399, 0.3322, 0.9625], ["O", 0.54, 0.619, 0.7409], ["O", 0.5293, 0.9818, 0.6401], ["Sn", 0.8883, 0.3573, 0.8251], ["O", 0.6734, 0.8364, 0.9598], ["O", 0.9798, 0.5986, 0.6941], ["O", 0.6611, 0.9466, 0.7936], ["Sn", 0.1795, 0.1682, 0.9388], ["Sn", 0.3604, 0.84, 0.6685], ["O", 0.1558, 0.441, 0.6943], ["Sn", 0.8426, 0.0809, 0.7698], ["O", 0.978, 0.164, 0.9112], ["O", 0.9549, 0.4583, 0.9619], ["O", 0.3046, 0.6517, 0.9616], ["O", 0.0905, 0.9091, 0.7497], ["O", 0.4793, 0.489, 0.644], ["Sn", 0.6132, 0.1743, 0.8726], ["O", 0.9883, 0.7689, 0.8021], ["O", 0.0604, 0.4582, 0.8014], ["Sn", 0.4761, 0.3241, 0.669], ["O", 0.8376, 0.1565, 0.9581], ["Sn", 0.4356, 0.0386, 0.7247], ["O", 0.4989, 0.0242, 0.9602], ["O", 0.83, 0.6931, 0.9601], ["O", 0.9608, 0.0044, 0.8495], ["O", 0.8336, 0.6517, 0.6458], ["Ta", 0.9804, 0.8458, 0.8379], ["Sn", 0.9062, 0.8352, 0.7714], ["O", 0.0912, 0.1703, 0.6853], ["O", 0.4577, 0.9697, 0.8707], ["O", 0.8377, 0.6984, 0.8579], ["O", 0.1964, 0.0233, 0.8151], ["O", 0.6828, 0.2043, 0.9151], ["Sn", 0.9399, 0.3316, 0.9318], ["O", 0.9913, 0.2475, 0.7425], ["Sn", 0.6025, 0.8094, 0.7194], ["O", 0.5783, 0.5729, 0.8015], ["Ta", 0.532, 0.1815, 0.9399], ["O", 0.3178, 0.1846, 0.6421], ["O", 0.2453, 0.4492, 0.7516], ["O", 0.6952, 0.8365, 0.6416], ["Sn", 0.3191, 0.5142, 0.9386], ["O", 0.9782, 0.6911, 0.908], ["O", 0.6568, 0.429, 0.693], ["O", 0.4767, 0.1739, 0.8386], ["Sn", 0.3424, 0.5292, 0.6687], ["O", 0.6557, 0.9555, 0.903], ["O", 0.5242, 0.9967, 0.6914], ["Sn", 0.5438, 0.3797, 0.8228], ["O", 0.755, 0.96, 0.692], ["O", 0.3497, 0.8472, 0.8145], ["Sn", 0.0647, 0.1801, 0.8696], ["O", 0.1343, 0.8601, 0.8583], ["O", 0.6275, 0.1705, 0.7372], ["Sn", 0.0105, 0.3104, 0.6656], ["O", 0.3162, 0.6693, 0.6424], ["O", 0.0049, 0.975, 0.6422], ["O", 0.455, 0.1932, 0.9025], ["O", 0.3525, 0.0037, 0.7642], ["O", 0.9694, 0.4566, 0.6422], ["O", 0.777, 0.8991, 0.7473], ["O", 0.3426, 0.1665, 0.9595], ["Sn", 0.486, 0.8045, 0.8846], ["O", 0.1817, 0.3764, 0.6407], ["O", 0.3699, 0.1355, 0.6924], ["O", 0.648, 0.5152, 0.9083]]}, "definitions": "The barrier for holes is the channel's valence edge less the insulator's, and that for electrons is the insulator's conduction edge less the channel's. By our own rule, the glass's valence edge passes over one filled level for every 20 anions, which in oxides usually puts it 0.2 to 0.7 eV under the highest, and with nitrogen can put it further. Its conduction edge passes over up to as many empty levels that are spread over fewer than ten atoms.", "run_times": ["r²SCAN and HSE06 on the channel's crystal (4 atoms): 11 s on 16 vCPUs (Intel Xeon).", "melt, quench and vibrations of the glass with PET-MAD, 6 runs (110 atoms): 2,074 to 2,955 s each on 4 vCPUs (AMD EPYC).", "r²SCAN relaxation of the glass in the DFT code, 6 runs (110 atoms): 148 to 590 s each on 16 vCPUs (AMD EPYC, Intel Xeon).", "levels of the glass in the DFT code, once with HSE06 and twice with dielectric-dependent PBE0, 6 runs (110 atoms): 333 to 994 s each on 16 vCPUs (AMD EPYC, Intel Xeon).", "melt and quench of the insulator on the channel with PET-MAD, 10 runs (293 atoms): 1,100 to 2,008 s each on 16 vCPUs (AMD EPYC).", "r²SCAN relaxation of the stack in the DFT code, 10 runs (383 atoms): 364 to 885 s each on 16 vCPUs (AMD EPYC, Intel Xeon)."]}